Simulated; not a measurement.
{"formula": "C4H7ON", "space_group": "P-1", "property": "refractive index and optical absorption", "method": {"name": "r²SCAN+rVV10 by independent particles, moved to HSE06's gap, without excitons, local fields, phonons or spin–orbit coupling", "program": "dft", "known_error": "In our tests on three crystals of molecules or rare-gas atoms the refractive index was 6 to 9% too high, partly because their relaxed cells are denser than the measured ones."}, "notes": ["Local fields, which are strong in a molecule or a molecular ion, would lower the index most along its bonds, and can halve the birefringence, though they hardly changed a carbonate's.", "The onsets rest on HSE06's gap, which is too narrow in such crystals, and leave out excitons, which lower a real edge and so take back much of that error, or reverse it. In our two tests, that gap lay 0.3 and 0.4 eV above the measured edge of absorption.", "Coordinates of k are in the reciprocal axes of the conventional cell.", "The remaining notes are on the crystal's structure and ground state.", "In a crystal of molecules, the gap in r²SCAN+rVV10 was typically 35 to 45% narrower than by G₀W₀ in our tests."], "values": {"refractive_index_at_long_wavelengths": 1.63, "electronic_permittivity": 2.64, "refractive_index_at_589_nm": 1.64, "refractive_index_at_589_nm_by_polarisation": {"at 22° from c": 1.54, "at 38° from a": 1.64, "nearly perpendicular to the ac plane": 1.74}, "birefringence_at_long_wavelengths": 0.193, "birefringence_at_589_nm": 0.208, "abbe_number": 56, "onset_of_direct_absorption_at_1_per_μm_eV": 6.45, "onset_above_band_gap_eV": 0.05, "onset_of_direct_absorption_at_10_per_μm_eV": 6.5, "direct_absorption_at_589_nm_per_μm": 0, "efficiency_of_an_ideal_solar_cell_0.5_μm_thick_by_direct_absorption_percent": 0.0}, "structure": {"cell": {"a": 4.809, "b": 6.303, "c": 7.271, "alpha": 84.56, "beta": 74.54, "gamma": 71.43}, "sites": [["C", "2i", 0.1359, 0.1268, 0.3003], ["C", "2i", 0.1149, 0.4866, 0.695], ["C", "2i", 0.1994, 0.4842, 0.1775], ["C", "2i", 0.3293, 0.2327, 0.1379], ["H", "2i", 0.0887, -0.0155, 0.2544], ["H", "2i", 0.187, 0.5892, 0.0499], ["H", "2i", 0.245, 0.0723, 0.4179], ["H", "2i", 0.3045, 0.1986, -0.0003], ["H", "2i", 0.3261, 0.5441, 0.2547], ["H", "2i", 0.3304, 0.7053, 0.5379], ["H", "2i", 0.4316, 0.8352, 0.8635], ["O", "2i", 0.3139, 0.3052, 0.6493], ["N", "2i", 0.1426, 0.6893, 0.6387]], "relaxed_in": "r²SCAN+rVV10", "starting_structure": "a measured one from the Crystallography Open Database"}, "ground_state": {"method": "r²SCAN+rVV10", "program": "dft", "energy_above_hull_meV_per_atom": 101, "magnetic_order": "none"}, "notes_on_the_results": {"notes": ["Every transition is moved up by 1.13 eV, which makes the least direct gap 6.44 eV, as in HSE06. The band gap in HSE06 is 6.40 eV, and without phonons nothing is absorbed between the two.", "The transition across r²SCAN+rVV10's least direct gap, at the zone-boundary point k = (0.5, 0.5, 0), is forbidden or nearly so: its Kane energy 2|p|²/m is under 0.01 eV. The first transition at that point whose mean Kane energy is 1 eV or more lies 0.54 eV higher. But absorption is strong just above that gap, so the transition across the least direct gap doesn't describe the edge.", "Some polarisation reaches 1 per μm at 6.44 eV, and at 6.62 eV all of them do, a spread of 0.18 eV. The first polarisation lies at 14° from b and the last at 34° from c, 84° apart.", "Up to 13 eV, the mean ε₂, smoothed by 0.1 eV, has peaks of 2.3 at 7.1 eV and 0.89 at 8.7 eV.", "The remaining notes are on the crystal's structure and ground state.", "Its volume ends 7% smaller and its cell's c ends 6% shorter than in the measured structure from which it began. The calculation leaves out thermal and zero-point expansion."]}, "run_times": {"this_property": ["HSE06 single point with band energies (26 atoms, 32 k-points, bands at 4 k-points): 10 s on 16 vCPUs (AMD EPYC).", "r²SCAN+rVV10 single point with independent-particle optics (26 atoms, 90 k-points, 90 bands, k·p interpolation between the k-points): 16 s on 16 vCPUs (AMD EPYC).", "r²SCAN+rVV10 single point with independent-particle optics (26 atoms, 90 k-points, 1 k-point for the optics, 40 empty bands): 13 s on 16 vCPUs (AMD EPYC).", "Together these used 10 vCPU-minutes."]}}